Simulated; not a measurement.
{"formula": "CsCd4P3", "space_group": "P4/mmm", "property": "band gap under pressure", "method": {"name": "r²SCAN+rVV10, from cells of slightly less and more volume with the shape and atoms relaxed, at 0 K", "program": "dft", "known_error": "In our tests of r²SCAN on nine mostly stiff crystals without moments, the gap's dE/d ln V was on average 1.0 eV from the measured one and its dE/dP 7 meV per GPa, though a soft crystal's error per GPa can be many times that."}, "caution": "Some of these results are doubtful; see the notes after them.", "structure": {"cell": {"a": 4.41, "c": 10.55}, "sites": [["Cs", "1a", 0, 0, 0], ["Cd", "4i", 0, 0.5, 0.3379], ["P", "1b", 0, 0, 0.5], ["P", "2h", 0.5, 0.5, 0.205]], "relaxed_in": "r²SCAN+rVV10", "starting_structure": "a calculated one, made by putting other elements into a structure from the Materials Project or the Crystallography Open Database and relaxing it with the learned potential PET-OMat"}, "values": {"gap_slope_with_pressure_meV_per_GPa": -3.7, "gap_slope_with_log_volume_eV": 0.13, "least_direct_gap_slope_with_log_volume_eV": 0.13, "hydrostatic_bulk_modulus_GPa": 34.7}, "ground_state": {"method": "r²SCAN+rVV10", "program": "dft", "energy_above_hull_meV_per_atom": 4, "band_gap_eV": 0.79, "magnetic_order": "none"}, "notes_on_the_results": {"notes": ["With 2% less and more volume (steps of 0.02 in ln V), and the shape and atoms relaxed, the pressure changes by +0.73 and −0.65 GPa, which is a bulk modulus of 34.7 GPa. Each 1% of volume changes a by 0.23% and c by 0.54%.", "The r²SCAN+rVV10 gap changes by −6 meV when squeezed and by −1 meV when stretched, so dE/d ln V is 0.13 eV and dE/dP is −3.7 meV per GPa. The two sides differ, so that slope is rough.", "The gap stays direct, so the least direct gap has nearly the same slope.", "A slope of under 1 eV in the volume is within the method's error, so even its sign is unsure.", "The remaining notes are on the crystal's structure and ground state.", "At its size, the gap in r²SCAN+rVV10 is typically 20 to 40% too narrow, by our tests, and can be under half the real one."]}, "run_times": {"this_property": ["r²SCAN+rVV10 relaxation in a fixed cell, 5 runs (8 atoms, 196 k-points): from 8 s (3 steps) to 21 s (2 steps) on 16 vCPUs, summing to 64 s.", "r²SCAN+rVV10 single point with band energies, 3 runs (8 atoms, 100 k-points, bands at 30 k-points): 17 to 18 s each on 4 vCPUs (Intel Xeon), summing to 53 s.", "Together these used 21 vCPU-minutes."]}}